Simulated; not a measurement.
{"formula": "Sr2Mg3H10", "space_group": "C2/m", "property": "Seebeck coefficient against doping and temperature", "of": {"carriers": "electrons"}, "method": {"name": "Boltzmann equation at a constant relaxation time, on HSE06's bands with spin–orbit coupling, as our own script fitted them to its levels and r²SCAN's", "program": "The DFT code and BoltzTraP2 26.3.1", "known_error": "In our only tests with gaps over 1 eV in r²SCAN, on three oxides and TiCoSb, whose gaps reach 2.2 eV, it fell short of all 14 measured coefficients, typically by a third. Our checks add no k-points between the lines that a note describes, so a value can occasionally be off by several times what they show, above all where many bands cross near an edge, as in a supercell."}, "notes": ["Each mass is that of one parabolic band with as many electrons and the same conductivity or Seebeck coefficient.", "The values without an axis are for grains of all orientations side by side. In so low a symmetry the axes are the conductivity's principal ones, which are found anew at each doping and temperature.", "While one sign of carrier conducts, the coefficient depends on how the relaxation time changes with energy, and not on its length. The second set of values has scattering in proportion to the density of states, which in doped crystals missed measurements by more, nearly always falling short, and sometimes had the wrong sign.", "The highest power factor is sought among the dopings of 10¹⁷ to 10²¹ per cm³ that give the coefficient the carriers' own sign, and leave the Fermi level within 0.5 eV of the gap.", "Doping only moves the Fermi level in the static crystal's bands, which is crude at 10²¹ per cm³. Phonon drag and polarons are left out, and whether the crystal can be so doped or so heated isn't calculated.", "The remaining notes are on the crystal's structure and ground state.", "The gap in r²SCAN is typically 20 to 30% too narrow, by our tests."], "values": {"net_doping_per_cm3": [1e+18, 1e+19, 1e+20, 1e+21], "seebeck_coefficient_microvolt_per_K": {"300 K": [-513, -317, -132, -34], "600 K": [-591, -393, -200, -62], "900 K": [-639, -441, -246, -85]}, "seebeck_coefficient_with_scattering_by_density_of_states_microvolt_per_K": {"300 K": [-473, -280, -114, -7], "600 K": [-559, -362, -171, -15], "900 K": [-599, -401, -205, -29]}, "seebeck_coefficient_by_axis_microvolt_per_K": {"best conducting": {"300 K": [-518, -322, -135, -30], "600 K": [-592, -394, -200, -56], "900 K": [-637, -439, -244, -78]}, "second": {"300 K": [-515, -318, -132, -28], "600 K": [-589, -391, -197, -52], "900 K": [-633, -435, -240, -74]}, "third": {"300 K": [-477, -280, -101, null], "600 K": [-584, -388, -211, -116], "900 K": [-680, -483, -298, -143]}}, "conductivity_over_relaxation_time_1e18_per_ohm_m_s": {"300 K": [0.042, 0.41, 3.9, 33], "600 K": [0.038, 0.38, 3.7, 31], "900 K": [0.036, 0.36, 3.5, 29]}, "conductivity_over_relaxation_time_by_axis_1e18_per_ohm_m_s": {"best conducting": {"300 K": [0.068, 0.68, 6.6, 53], "600 K": [0.064, 0.64, 6.3, 51], "900 K": [0.06, 0.6, 5.9, 47]}, "second": {"300 K": [0.046, 0.46, 4.4, 33], "600 K": [0.043, 0.42, 4.1, 31], "900 K": [0.039, 0.39, 3.8, 29]}, "third": {"300 K": [0.011, 0.11, 0.78, 11], "600 K": [0.0081, 0.08, 0.73, 12], "900 K": [0.0082, 0.082, 0.81, 12]}}, "fermi_level_above_the_conduction_band_bottom_eV": {"300 K": [-0.09, -0.03, 0.05, 0.32], "600 K": [-0.23, -0.11, 0.02, 0.3], "900 K": [-0.4, -0.22, -0.02, 0.28]}, "conductivity_mass_in_electron_masses": {"300 K": [0.68, 0.68, 0.71, 0.87], "600 K": [0.73, 0.74, 0.76, 0.9], "900 K": [0.79, 0.79, 0.81, 0.97]}, "seebeck_mass_in_electron_masses": {"300 K": [1.2, 1.2, 1.1, 1.1], "600 K": [1.1, 1.1, 1.0, 1.1], "900 K": [1.0, 1.0, 1.0, 0.99]}, "highest_power_factor_over_relaxation_time_1e10_W_per_m_K2_s": {"300 K": 7.1, "600 K": 16, "900 K": 26}, "doping_at_that_power_factor_per_cm3": {"300 K": 7e+19, "600 K": 2e+20, "900 K": 3e+20}, "seebeck_coefficient_at_that_power_factor_microvolt_per_K": {"300 K": -158, "600 K": -155, "900 K": -152}, "gap_of_these_bands_eV": 3.87}, "structure": {"cell": {"a": 17.508, "b": 5.68, "c": 7.419, "beta": 111.31}, "sites": [["Sr", "4i", 0.1161, 0, 0.7211], ["Sr", "4i", 0.2196, 0, 0.3145], ["Mg", "4g", 0, 0.2428, 0], ["Mg", "4i", 0.3251, 0, 0.9805], ["Mg", "4i", 0.4247, 0, 0.5515], ["H", "4e", 0.25, 0.25, 0], ["H", "4h", 0, 0.2695, 0.5], ["H", "4i", 0.0157, 0, 0.1886], ["H", "4i", 0.262, 0, 0.7124], ["H", "4i", 0.3645, 0, 0.2574], ["H", "4i", 0.4791, 0, 0.8224], ["H", "8j", 0.1134, 0.2291, 0.0277], ["H", "8j", 0.1534, 0.2561, 0.4825]], "relaxed_in": "r²SCAN", "starting_structure": "a calculated one from the Materials Project"}, "ground_state": {"method": "r²SCAN", "program": "dft", "energy_above_hull_meV_per_atom": 1, "magnetic_order": "none"}, "notes_on_the_results": {"notes": ["The bands are r²SCAN's, corrected by a fit to HSE06's own levels at 36 k-points. Near the edges the fit misses a point that is left out of it by about 2 meV, on average.", "The bands have a gap of 3.87 eV, against a gap of 3.44 eV in r²SCAN with spin–orbit coupling.", "Within 0.3 eV of their bottom, the conduction bands have minima at the zone-boundary point k = (1, 0, −0.5) (one valley), at the zone-boundary point k = (0, 0, 0.5) (one valley, 0.01 eV higher) and at a point near k = (0.99, 0.43, 0) (2 valleys, 0.23 eV higher). Here k is in the reciprocal axes of the conventional cell. Valleys with a barrier of under 15 meV between them count as one. Where two bands cross, the interpolation can make the crossing look like a valley.", "The sums count the calculated bands' states within 1.2 eV of the band edges, with BoltzTraP2's limit on the Fermi function's argument (fd._FD_XMAX) set to 60. For the second set, our script finds the mean squared velocity at each energy in bins of 0.005 meV, on up to eight randomly shifted k-meshes.", "BoltzTraP2 interpolated the bands from 711 k-points that symmetry leaves distinct, and misses further points near the edges by about 1 meV. The crystal's lattice planes lie up to 8.2 Å apart, so each k-point near a band edge was put on a line of 16 across the zone, at right angles to those planes. As a check, the sums were repeated with lines of half as many, and with a Fourier series that is smoother from one line to the next, each time with other random shifts. That changes the given tables of Seebeck coefficients and conductivities by 3% or less, with a coefficient's size taken as at least 86 μV/K and at most 500. Any that it changes by over 5%, or doesn't give, is null, as is an axis's coefficient wherever its conductivity is. So is any mass or power factor that rests on one, or itself changes by over 10%, or whose best doping isn't settled."]}, "run_times": {"this_property": ["r²SCAN+SOC single point with band energies, 7 runs (30 atoms, 36 k-points): from 10 s (bands at 6 k-points) to 51 s (bands at 106 k-points) on 16 vCPUs (AMD EPYC), summing to 3.3 min.", "Gaussian-process model of a hybrid's correction to the bands, 3 runs: 2 s each on 4 vCPUs (Intel Xeon), summing to 6 s.", "HSE06+SOC single point with band energies, 2 runs (30 atoms, 15 k-points, light settings): 81 s (bands at 12 k-points) and 1.8 min (bands at 18 k-points) on 16 vCPUs (AMD EPYC).", "r²SCAN+SOC single point with band energies, 4 runs (30 atoms, 36 k-points): from 70 s (bands at 96 k-points) to 4.3 min (bands at 97 k-points) on 16 vCPUs (Intel Xeon), summing to 8.8 min.", "BoltzTraP2, band interpolation and Boltzmann transport, 3 runs (30 atoms, 9 bands): from 13 s (473 irreducible k-points) to 18 s (711 irreducible k-points) on 4 vCPUs (AMD EPYC), summing to 46 s.", "BoltzTraP2, band interpolation and search for valleys (30 atoms, 9 bands, 331 irreducible k-points): 3 s on 4 vCPUs (AMD EPYC).", "Together these used 4.2 vCPU-hours."]}}